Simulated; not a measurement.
{"formula": "CdZn3O4", "space_group": "Pmn2_1", "property": "point defect", "of": {"defect": "In on Cd's site"}, "method": {"name": "r²SCAN supercell at one k-point, searched from several starting structures in PBEsol, corrected for its size, and set against HSE06's band edges", "program": "VASP 6.6.1, with our DFT code for the band edges and the permittivity, and pydefect 0.10.1 for the correction"}, "notes": ["Charges from +1 to −1 were calculated, in a supercell of 64 atoms whose images lie 10.3 Å apart. There, at one mean-value k-point, away from Γ, VASP relaxed ten defect structures with PBEsol, and then, with r²SCAN, the best at each charge that the defect held. A relaxation stops, often at its first step in the second functional, once it is predicted to gain under 4 meV more in the first or 8 meV in the second, and that gain is counted. One that runs out of steps may have up to 50 meV left. The size correction (after Kumagai and Oba) uses a static permittivity of 9.7 to 10.6 by axis.", "Only the nearest neighbours are listed, so longer bonds may be left out.", "The remaining notes are on the crystal's structure and ground state.", "The gap of an oxide of Zn, Cd, In or tetravalent Sn in r²SCAN is often half the real one."], "caution": "Some of these results are doubtful; see the notes after them.", "structure": {"cell": {"a": 6.657, "b": 5.757, "c": 5.338}, "sites": [["Cd", "2a", 0, 0.1637, 0], ["Zn", "2a", 0, 0.8226, 0.4986], ["Zn", "4b", 0.2486, 0.3361, 0.5005], ["O", "2a", 0, 0.1585, 0.583], ["O", "2a", 0, 0.8025, 0.129], ["O", "4b", 0.2325, 0.6545, 0.6319]], "relaxed_in": "r²SCAN", "starting_structure": "a calculated one from the Alexandria database"}, "values": {"host_band_gap_eV": 1.99, "stable_charges": [1, 0], "further_charges_may_be_stable": true, "transition_levels": [{"charges": "+1/0", "above_valence_band_eV": 1.96, "below_conduction_band_eV": 0.02, "kind": "shallow donor"}], "formation_energy_with_fermi_level_at_valence_band_top_eV": {"+1": -1.92, "0": 0.04}, "formation_energy_with_fermi_level_in_mid_gap_eV": -0.93, "growth_for_these_energies": {"favours_the_defect": "most", "chemical_potentials_from_elements_at_0_K_eV": {"In": -0.92, "Cd": 0.0}, "in_equilibrium_with": ["the phases into which the crystal would decompose, in its place", "elemental Cd", "solid CdO from the Materials Project", "solid CdIn₂O₄ from the Materials Project"]}}, "ground_state": {"method": "r²SCAN", "program": "our DFT code", "energy_above_hull_meV_per_atom": 25, "magnetic_order": "none"}, "notes_on_the_results": {"notes": ["Aligned by the mean electrostatic potential, HSE06's valence-band top lies 0.86 eV below r²SCAN's, and its conduction-band bottom 0.34 eV above r²SCAN's, whose gap is 0.78 eV with the supercell's settings. Unless it is said below, a deep level stays put while those edges move, so its depth changes by that edge's shift.", "The level (+1/0) is shallow: no deeper state of its electron was found by a search that began in PBEsol, and a hydrogen-like model with a calculated band mass of 0.17 free-electron masses binds it by roughly 0.023 eV.", "At a charge of +1, it has 4 O at 2.08 to 2.11 Å, where Cd had 4 O at 2.18 to 2.23 Å.", "These energies put the crystal 25 meV per atom above its competing phases of other formulas, which is within the functional's error, so it is taken as level with them, which narrows the chemical potentials' range or fixes them.", "At a charge of −1 the extra electrons spread widely from each of the search's usual starting structures that settled in PBEsol, whose conduction band lies too low. So four distorted starting structures were relaxed again at a k-point where that band lies 1.00 eV higher. None gave a settled structure with those electrons localised in the gap. A DX centre isn't ruled out.", "O₂ is taken as no richer than at 1000 K and 1 bar, and all else is at 0 K. With the Fermi level less than 1.92 eV above the valence-band top its energy is below zero, so it would form until it had pushed the Fermi level back.", "The remaining notes are on the crystal's structure and ground state.", "Learned potentials relaxed some other structures of this formula and put them higher, and DFT didn't calculate them, so one may still be lower."], "on_the_method": {"known_error": "Twenty donors' levels were 0.15 eV from measured ones on average, but the seven deeper than 0.1 eV were 0.4 off and the worst 1.4; formation energies were 0.5 eV off for Schottky and Frenkel pairs, nearly all in halides, and a like calculation of neutral oxygen vacancies was 0.8 eV off."}}, "run_times": {"this_property": ["Our DFT code, r²SCAN single point (16 atoms, 48 k-points): 13 s on 4 vCPUs (Intel Xeon).", "Our DFT code, HSE06 single point (16 atoms, 90 k-points): 2.0 min on 16 vCPUs (Intel Xeon).", "Our DFT code, r²SCAN single point with band energies (16 atoms, 108 k-points, bands at 4 k-points): 26 s on 4 vCPUs (Intel Xeon).", "Our DFT code, r²SCAN DFPT Γ-point phonons, permittivity and Born charges with their ground state (16 atoms, 200 k-points, 990-point k-mesh for the density and further k-points of its own for the field's response): 4.9 min on 16 vCPUs (AMD EPYC).", "pydefect, finite-size charge corrections, 9 runs: 2 to 3 s each on 4 vCPUs (AMD EPYC), summing to 19 s.", "Its runs, timed or not, include those on the perfect crystal, and any on an element, but not those behind its hull of competing phases."]}}